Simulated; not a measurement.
{"formula": "FeCrV4O12", "space_group": "C2", "property": "refractive index and optical absorption", "method": {"name": "r²SCAN+U by independent particles, moved to HSE06's gap, without excitons, local fields, phonons or spin–orbit coupling", "program": "dft", "known_error": "We have no test on magnets, and in our tests on 54 other crystals with direct gaps over 1.2 eV, it missed the refractive index measured below the gap by 3% on average."}, "notes": ["HSE06 can hold up moments and open a false gap in a compound that is really a metal, as many with one d electron or a mixed valence are.", "The onsets share the error of HSE06's gap. In our tests on 44 magnetic insulators of 3d metals, HSE06 missed the measured gap, mostly an edge of absorption, by 0.7 eV on average, and was usually too wide.", "Coordinates of k are in the reciprocal axes of the conventional cell.", "The remaining notes are on the crystal's structure and ground state.", "In our tests on oxides, the gap in r²SCAN with a U missed measured ones by 0.5 eV on average, and was about as often too wide as too narrow.", "r²SCAN+U can choose the wrong magnetic order, or give one to a crystal that really has none."], "caution": "Some of these results are doubtful; see the notes after them.", "structure": {"cell": {"a": 10.23, "b": 8.988, "c": 5.461, "beta": 110.12}, "sites": [["Fe", "2a", 0, 0.0018, 0], ["Cr", "2b", 0, 0.8339, 0.5], ["V", "4c", 0.2111, 0.3166, 0.0348], ["V", "4c", 0.2175, 0.5263, 0.561], ["O", "4c", 0.0998, 0.9878, 0.3859], ["O", "4c", 0.11, 0.8381, 0.8782], ["O", "4c", 0.1316, 0.6852, 0.4602], ["O", "4c", 0.1418, 0.3863, 0.7278], ["O", "4c", 0.1571, 0.4182, 0.2394], ["O", "4c", 0.1686, 0.1288, 0.0572]], "relaxed_in": "r²SCAN+U (U = 2.5 eV on Fe, 1 eV on Cr and 1 eV on V)", "starting_structure": "a calculated one from the Alexandria database"}, "values": {"refractive_index_at_long_wavelengths": 2.21, "electronic_permittivity": 4.9, "refractive_index_at_589_nm": 2.39, "refractive_index_at_589_nm_by_polarisation": {"at 35° from a": 2.33, "at 15° from c": 2.4, "along b": 2.44}, "birefringence_at_long_wavelengths": 0.081, "birefringence_at_589_nm": 0.112, "abbe_number": null, "onset_of_direct_absorption_at_1_per_μm_eV": 2.46, "onset_above_band_gap_eV": 0.05, "onset_of_direct_absorption_at_10_per_μm_eV": 2.73, "direct_absorption_at_589_nm_per_μm": 0, "efficiency_of_an_ideal_solar_cell_0.5_μm_thick_by_direct_absorption_percent": 13.2}, "ground_state": {"method": "r²SCAN+U", "program": "dft", "energy_above_hull_meV_per_atom": 48, "magnetic_order": "ferrimagnetic"}, "notes_on_the_results": {"notes": ["Every transition is moved up by 1.24 eV, which makes the least direct gap 2.42 eV, as in HSE06. That is also its band gap, to within 0.02 eV.", "The transition across r²SCAN+U's least direct gap, at a point near k = (0.53, 0, 0.11), is weak: its Kane energy 2|p|²/m is 0.02 eV, as a mean over polarisations. The first transition at that point whose mean Kane energy is 1 eV or more lies 2.85 eV higher.", "The polarisations' onsets lie close together: their spread, from where one reaches 1 per μm to where all do, is 0.06 eV.", "Up to 9 eV, the mean ε₂, smoothed, has peaks of 2.0 at 2.8 eV, 2.3 at 3.7 eV and 5.4 at 6.0 eV.", "The mean index rises by 0.2890 from 656 to 486 nm, for an Abbe number of 4.8, which doesn't count, since the crystal absorbs at or near those wavelengths.", "Sunlight (AM1.5G) offers 7.4 mA/cm² above the band gap of 2.41 eV, of which a film 500 nm thick on a mirror, with no reflection at its front, absorbs 6.8. With only the radiative loss of a perfect absorber with that gap, a film's efficiency would be 13.2%. That is as uncertain as the absorption near the edge.", "The shift exceeds the gap that it corrects, so the strength of the absorption near the edge is uncertain. Where that absorption is strong, the index is uncertain too, even at long wavelengths. In a magnet one shift for all transitions is crude, and those within an ion's own shell, which colour many such crystals, are missing."]}, "run_times": {"this_property": ["HSE06 single point with band energies (18 atoms, 36 k-points, bands at 6 k-points, spin-polarised): 2.2 min on 16 vCPUs (AMD EPYC).", "r²SCAN+U single point with independent-particle optics, 2 runs (18 atoms, 168 k-points, spin-polarised): 70 s (1 k-point for the optics, 54 empty bands) and 9.7 min (82 empty bands) on 16 vCPUs (AMD EPYC).", "Together these used 3.5 vCPU-hours."]}}